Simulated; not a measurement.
{"formula": "Pb2CrO4(TeO3)", "space_group": "P2_1/c", "property": "relaxed structure and formation energy", "method": {"name": "r²SCAN", "program": "dft", "known_error": "On oxides and halides in our tests, it missed measured formation enthalpies by 0.07 eV per atom and volumes by 1% on average. Its competing phases and elements may have used any of our builds. Put on one zero, their energies agreed within 0.13 meV per atom in nine of ten, but about one magnetic run in fifty ended in another state."}, "notes": ["A learned potential took the relaxation's first steps, and DFT finished it. No distortion of lower symmetry was looked for, except any that an order of spins or orbitals brings, so the crystal may be unstable against one.", "The values with spin–orbit coupling rest on a further run, with no atom moved. All the others leave it out. In our tests on four compounds of Pb, formation energies lay 0.12 eV per atom below measured enthalpies on average without the coupling, and 0.03 below with it.", "The hull is built from a list of measured and predicted phases of these elements, in the same method. Most of those were relaxed by a learned potential and then loosely by DFT, which in a few left the potential's cell as it was.", "In our tests the cohesive energies of 22 transition metals missed by 0.4 eV per atom on average, and a compound carries its elements' errors in proportion.", "Without spin–orbit coupling, which lowers free atoms of Tl, Pb, Bi and Po, the cohesive energy is too high.", "A label such as Pb1 counts that element's sites, in the structure's order.", "Our list of phases has no other structure of this formula, so none was compared.", "The gap in r²SCAN is typically 20 to 30% too narrow, by our tests."], "caution": "Some of these results are doubtful; see the notes after them.", "values": {"formation_energy_eV_per_atom": -1.532, "energy_above_hull_meV_per_atom": 0, "cohesive_energy_eV_per_atom": 4.38, "band_gap_eV": 2.39, "gap_is_direct": false, "least_direct_gap_eV": 2.42, "density_g_per_cm3": 6.51, "volume_Å3_per_atom": 16.37, "magnetic_order": "none", "formation_energy_with_spin_orbit_eV_per_atom": -1.468, "band_gap_with_spin_orbit_eV": 2.39, "least_direct_gap_with_spin_orbit_eV": 2.41, "dimensions_of_bonding": 3, "is_polar": false, "nearest_neighbours_Å": {"Cr–O": 1.63, "Te–O": 1.89, "Pb–O": 2.31}, "neighbours": {"Pb1": "6 O at 2.37 to 2.86 Å [1 more O at 3.13 Å]", "Pb2": "7 O (3 at 2.31 to 2.38 and 4 at 2.88 to 3.08 Å) [1 more O at 3.18 Å]", "Cr": "4 O (1 at 1.63, 1 at 1.64 and 2 at 1.65 Å) [CrO₄ tetrahedron]", "Te": "3 O (2 at 1.89 and 1 at 1.90 Å) [TeO₃ trigonal pyramid]", "O1": "1 Te at 1.89 Å and 3 Pb (1 at 2.37, 1 at 2.51 and 1 at 3.00 Å)", "O2": "1 Te at 1.89 Å and 2 Pb at 2.31 and 2.61 Å", "O3": "1 Te at 1.90 Å and 2 Pb at 2.37 and 2.38 Å", "O4 and O6": "1 Cr at 1.63 to 1.65 Å and 1 Pb at 2.86 to 2.88 Å (Cr–O–Pb 124 to 154°)", "O5 and O7": "1 Cr at 1.64 to 1.65 Å and 1 Pb at 2.50 to 2.55 Å (Cr–O–Pb 137 to 154°)"}, "shortest_distances_of_other_pairs_Å": {"Pb–Cr": 3.65, "Pb–Pb": 3.96}, "lowest_mixture_of_other_formulas": [{"formula": "Pb2TeO5", "space_group": "C2/c", "share_of_atoms": 0.485, "formation_energy_eV_per_atom": -1.255, "structure_is_from": "the Materials Project"}, {"formula": "Cr2TeO6", "space_group": "P4_2/mnm", "share_of_atoms": 0.273, "formation_energy_eV_per_atom": -1.886}, {"formula": "Pb2CrO5", "space_group": "C2/m", "share_of_atoms": 0.242, "formation_energy_eV_per_atom": -1.671, "structure_is_from": "the Materials Project"}], "energy_above_that_mixture_meV_per_atom": -4}, "structure": {"cell": {"a": 7.621, "b": 10.645, "c": 9.62, "beta": 112.6}, "sites": [["Pb", "4e", 0.1421, 0.1548, 0.4949], ["Pb", "4e", 0.2101, 0.5419, 0.4346], ["Cr", "4e", 0.4774, 0.6216, 0.2024], ["Te", "4e", 0.2025, 0.638, 0.8077], ["O", "4e", 0.0426, 0.5426, 0.8761], ["O", "4e", 0.0619, 0.7113, 0.2848], ["O", "4e", 0.0619, 0.5858, 0.6059], ["O", "4e", 0.3221, 0.7215, 0.0886], ["O", "4e", 0.3419, 0.1016, 0.3491], ["O", "4e", 0.4505, 0.1735, 0.1247], ["O", "4e", 0.3768, 0.016, 0.6964]], "relaxed_in": "r²SCAN", "before_relaxation": {"source": "a calculated one from the Materials Cloud three-dimensional crystals database, as copied in the data set Massive Atomic Diversity", "space_group": "P2_1/c", "cell": {"a": 7.38, "b": 10.842, "c": 9.668, "beta": 115.35}, "sites": [["Pb", "4e", 0.1081, 0.1665, 0.4835], ["Pb", "4e", 0.2121, 0.5355, 0.4324], ["Cr", "4e", 0.4892, 0.6004, 0.2105], ["Te", "4e", 0.2086, 0.6293, 0.8211], ["O", "4e", 0.002, 0.5301, 0.8466], ["O", "4e", 0.059, 0.7158, 0.2947], ["O", "4e", 0.0617, 0.5966, 0.5975], ["O", "4e", 0.2812, 0.6699, 0.0837], ["O", "4e", 0.3467, 0.0905, 0.3632], ["O", "4e", 0.4204, 0.1723, 0.1247], ["O", "4e", 0.4416, 0.0414, 0.741]]}}, "notes_on_the_results": {"notes": ["The crystal's relaxation moved far from the starting structure.", "Through its 6 O, Pb1 shares edges with 3 Pb, and corners with 1 Pb (Pb–O–Pb 91°), 3 Cr and 3 Te. Through its 7 O, Pb2 shares edges with 3 Pb and 1 Te, and corners with 1 Pb, 3 Cr and 2 Te. Through its 4 O, Cr shares corners with 6 Pb. Through its 3 O, Te shares an edge with 1 Pb, and corners with 5 Pb.", "The formation energy is relative to fcc Pb, antiferromagnetic bcc Cr, trigonal Te and O₂ molecules.", "No moments survive from a start with parallel spins.", "The band gap is indirect, from Γ to a point near k = (0.33, 0, 0.33). The least direct gap lies at Γ. Here k is in the reciprocal axes of the conventional cell."]}, "run_times": {"relaxation_and_ground_state": ["The learned potential PET-OMat, first guess at the structure, which DFT may not use (44 atoms): 12 s on 4 vCPUs (AMD EPYC).", "r²SCAN single point, 2 runs (44 atoms): 19 s (20 k-points, spin-polarised) and 27 s (60 k-points) on 16 vCPUs (AMD EPYC).", "r²SCAN single point (44 atoms, 12 k-points): 25 s on 4 vCPUs (AMD EPYC).", "r²SCAN relaxation (44 atoms, 20 k-points, 13 steps): 51 s on 16 vCPUs (AMD EPYC).", "r²SCAN single point with band energies, 2 runs (44 atoms, 20 k-points): 22 s (bands at 15 k-points) and 37 s (bands at 69 k-points) on 16 vCPUs (AMD EPYC).", "r²SCAN+SOC single point with band energies (44 atoms, 12 k-points, bands at 14 k-points): 49 s on 16 vCPUs (AMD EPYC).", "Together these used 57 vCPU-minutes."]}}